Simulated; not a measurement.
{"formula": "Sc2O3", "space_group": "R-3", "property": "spin–orbit splittings at the band edges", "method": {"name": "r²SCAN with spin–orbit coupling", "program": "dft", "known_error": "In our tests on 11 semiconductors with no atom heavier than tellurium, r²SCAN's split-off energies were typically 5% under the measured ones (in Carrier and Wei, arXiv:cond-mat/0403409), while its gaps are usually too narrow, and its spin splittings have had only one test against measurement (Sakano et al., arXiv:1205.3005)."}, "notes": ["The bands, and so the gap, were made self-consistent with spin–orbit coupling, with no atom moved.", "The crystal has an inversion, which with time reversal keeps every level twofold, so no band's spins are split.", "Coordinates of k are in the reciprocal axes of the conventional cell.", "The remaining notes are on the crystal's structure and ground state.", "The gap in r²SCAN is typically 20 to 30% too narrow, by our tests."], "caution": "The crystal's structure or ground state is in some doubt; see the notes after the results.", "values": {"r²SCAN_gap_without_the_coupling_eV": 4.67, "r²SCAN_gap_with_the_coupling_eV": 4.66, "valence_top_at": "near k = (0.03, 0.03, 0.67)", "conduction_bottom_at": "zone-boundary point k = (0, 0.5, 1)", "valence_spin_splitting_meV": 0, "valence_spin_splitting_coefficient_α_eV_Å": 0, "conduction_spin_splitting_meV": 0, "conduction_spin_splitting_coefficient_α_eV_Å": 0}, "measured": ["Measured on Sc2O3 (Ia-3): band gap 5.7 eV.", "Measured on Sc2O3 (Ia-3): optical gap 5.65 eV (polycrystal, Tauc analysis of the UV absorption edge)."], "structure": {"cell": {"a": 5.385, "c": 14.69}, "sites": [["Sc", "3a", 0, 0, 0], ["Sc", "3b", 0, 0, 0.5], ["Sc", "6c", 0, 0, 0.2002], ["O", "18f", 0.0169, 0.3069, 0.0942]], "relaxed_in": "r²SCAN", "starting_structure": "a calculated one from the Alexandria database"}, "ground_state": {"method": "r²SCAN", "program": "dft", "energy_above_hull_meV_per_atom": 97, "magnetic_order": "none"}, "notes_on_the_results": {"notes": ["Without the coupling, neither edge is a threefold level that lies clear of the other bands, so no split-off energy is given.", "The remaining notes are on the crystal's structure and ground state.", "The crystal lies 97 meV per atom above another structure of this formula, a measured one (COD 4501808) in space group Ia-3."]}, "run_times": {"this_property": ["r²SCAN+SOC single point with band energies (10 atoms, 98 k-points, with a search for the band edges over many further k-points): 11 s on 16 vCPUs (AMD EPYC)."]}}